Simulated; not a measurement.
{"property": "how strain changes a hop's barrier", "host": "hexagonal La2O3", "formula": "La2O3", "defect": "an interstitial Ru", "symbol": "Ru_i", "method": "Plane-wave PAW DFT, in a supercell of 120 sites with one k-point away from Γ, Gaussian smearing of 0.01 eV and no symmetry, at 0 K and without vibrations, dispersion or spin–orbit coupling. The starts are the lowest form and the highest saddle of the lowest path for long-range travel that a search with elastic bands had found in r²SCAN, without strain and with an older build. r²SCAN relaxed the atoms to 0.005 eV/Å without strain, and to 0.01 at each strain of the series. The saddle, to twice those forces, came from a minimum-mode search that tested its curvature and order once but not its ends, and was mostly followed by relaxations across that mode and our own Newton steps along it. HSE06 and PBEsol each moved the atoms again, without strain. Each method has its own lattice and elastic constants, and its cutoff's middle is 570 eV in r²SCAN, 510 eV in HSE06 and 510 eV in PBEsol. Each relaxed cell was searched for lower electronic states, with an open shell's net spin held. A strained one starts from the unstrained structure and magnetic order, so another form may come lower under strain. Dipoles come from the stress less the perfect supercell's, averaged over the defect's own symmetry. Charged formation energies have Kumagai and Oba's correction, with r²SCAN's static permittivity and its slope in the strain. Their dipoles take the band edge's own slope, in place of the program's estimated offset. A barrier is a plain difference of energies.", "known_error": "This kind missed its check against measurements. The main methods missed five measured migration volumes, all small, by 93% of their mean size on average. Only one was in a host with a gap, germanium, where r²SCAN has the right sign but over twice the size. No saddle's anisotropy was checked. A migration volume can depend on the supercell's size, mostly in oxides and Ge. In r²SCAN a larger supercell changed 13 of 77 migration volumes by over 10% and 0.5 Å³, with a median of 19% among those. Ten of them were among the 32 in oxides, and two among the five in Ge.", "definitions": "Strain and stress are positive in tension. The conventional cell's a lies along x and its b in the plane of x and y, and tensors are listed as xx, yy, zz, yz, xz and xy. The elastic dipole is minus the formation energy's slope in the strain, with the atoms' chemical potentials fixed. The relaxation volume is that energy's slope in the pressure, where 1 Å³ is 6.24 meV/GPa. It's the crystal's change of volume at a fixed number of sites. An atom's listed neighbours are only its nearest, and may leave out bonds that are over about a tenth longer. A charged defect's values depend on where its electrons go, and have the Fermi level tied to the valence band's top unless they name the conduction band. Where a strain splits either edge, dipoles and slopes take its mean. In this host two valleys of the valence band's top are nearly level, so its slope is a blend of theirs. The barrier is the saddle's energy over the lowest form's, which needn't lie beside it, and leaves out the defect's formation. The migration dipole is the saddle's less the mean over the lowest form's orientations, and a positive migration volume means that pressure raises the barrier. Under biaxial strain the crystal is a film on the named plane with a free face, and under uniaxial stress a bar along the named direction with free sides, both by linear elasticity. Slopes are for the printed orientation under each equivalent plane or direction. The series takes at each sign the one that lowers the energy most, as if the defect could turn, and does so for the form and the saddle separately, so it gives the easiest copy of this hop, which needn't be enough for long-range travel. The barrier's slopes hold only while a strain splits the lowest form's orientations by less than kT.", "notes": ["This charge needn't be the stable one at a given Fermi level.", "Without strain, one such path runs only within one plane, or any equivalent one, and the search found none as low that spreads further.", "All the methods share a supercell and k-point that needn't have the host's symmetry. Where an unpaired electron has nearly equal orbitals to choose from, that can pick one or turn the dipole."], "host_crystal": {"space_group": "P-3m1", "a_b_c_Å": {"r²SCAN": [3.935, 3.935, 6.127], "HSE06": [3.919, 3.919, 6.139], "PBEsol": [3.906, 3.906, 6.041]}, "volume_per_atom_Å3": {"r²SCAN": 16.43, "HSE06": 16.33, "PBEsol": 15.97}, "bulk_modulus_GPa": {"r²SCAN": 116, "HSE06": 117, "PBEsol": 117}, "elastic_constants_in_r²SCAN_GPa": {"C11": 212, "C12": 127, "C13": 85, "C14": 31, "C24": -31, "C33": 134, "C44": 64, "C56": 31, "C66": 43}, "band_gap_eV": {"r²SCAN": 4.23, "HSE06": 5.28, "PBEsol": 3.77}, "gap_under_pressure_meV_per_GPa": {"r²SCAN": 1.8, "HSE06": 5.2, "PBEsol": 2.1}}, "lowest_form": {"charge": 1, "net_spin_μB": 1, "structure_in_r²SCAN": {"point_group_within_0.04_Å": "2/m", "in_words": "One Ru lies between the sites, with 4 O at 2.21 Å, 2 O at 2.53 Å and 6 La at 2.89 to 2.93 Å. The largest moments, in μB, are 0.79 on Ru.", "nearest_atoms_Å": ["Ru 0.00 0.00 0.00", "O -1.75 -1.04 0.84", "O 1.75 -1.04 0.84", "O 1.75 1.04 -0.84", "O -1.75 1.04 -0.84", "O 0.00 -2.33 -0.98", "O 0.00 2.33 0.98", "La -1.99 1.21 1.71", "La 1.99 -1.21 -1.71", "La -1.99 -1.21 -1.71", "La 1.99 1.21 1.71", "La 0.00 2.42 -1.65", "La 0.00 -2.41 1.66"]}, "Bader_charges_and_volumes_in_r²SCAN": "Ru +0.63 e and 13.9 Å³; the perfect host's La +2.09 e and 18.8 Å³; the perfect host's O -1.39 e and 14.8 Å³", "elastic_dipole_eV": {"r²SCAN": [-1.2, 5.9, 12.0, 1.9, 0.0, 0.0], "HSE06": [-0.6, 6.2, 11.7, 1.9, 0.0, 0.0], "PBEsol": [-0.7, 6.5, 10.7, 1.9, 0.0, 0.0]}, "relaxation_volume_Å3": {"r²SCAN": 11.8, "HSE06": 11.3, "PBEsol": 10.9}, "relaxation_volume_with_the_Fermi_level_at_the_conduction_band_Å3": {"r²SCAN": 12.1, "HSE06": 12.1, "PBEsol": 11.3}}, "saddle": {"charge": 1, "net_spin_μB": 1, "structure_in_r²SCAN": {"point_group_within_0.04_Å": "1", "in_words": "One Ru lies between the sites, with 2 O at 2.01 to 2.02 Å, 1 O at 2.19 Å and 2 La at 2.62 to 2.63 Å. One O has 1 Ru at 2.02 Å, 3 La at 2.37 to 2.46 Å and 1 La at 2.80 Å, and lies 0.85 Å from a site of O, which in the perfect crystal has 4 neighbours at a mean 2.39 Å. The host's other largest moves are O by 0.81 Å, O by 0.79 Å, La by 0.76 Å and La by 0.69 Å. The largest moments, in μB, are 0.80 on Ru.", "nearest_atoms_Å": ["O -0.37 -0.35 -0.87", "Ru 0.37 0.35 0.87", "O 1.35 0.83 2.56", "O -1.72 0.64 1.45", "La -0.48 -2.71 -0.65", "La -2.44 0.82 -0.84", "La 1.64 1.00 -1.34", "La -0.56 -0.61 3.12", "La -0.48 -0.38 -3.67"]}, "Bader_charges_and_volumes_in_r²SCAN": "Ru +0.58 e and 18.5 Å³; O -1.28 e and 11.8 Å³", "elastic_dipole_eV": {"r²SCAN": [8.1, 16.2, 23.6, -5.5, -0.6, 3.3], "HSE06": [9.1, 16.6, 23.2, -5.0, -0.7, 3.0], "PBEsol": [9.2, 19.5, 22.3, -7.0, -1.0, 3.0]}, "relaxation_volume_Å3": {"r²SCAN": 26.8, "HSE06": 26.2, "PBEsol": 26.7}, "relaxation_volume_with_the_Fermi_level_at_the_conduction_band_Å3": {"r²SCAN": 27.1, "HSE06": 27.1, "PBEsol": 27.0}}, "hop": {"largest_moves_between_its_ends": "Ru by (1.0, -1.7, 0.0) Å, O by (-1.0, 0.1, 0.3) Å and O by (0.1, -0.3, -1.0) Å", "barrier_eV": {"r²SCAN": 2.09, "HSE06": 2.07, "PBEsol": 2.21}, "migration_dipole_eV": {"r²SCAN": [5.7, 13.8, 11.5, -5.5, -0.6, 3.3], "HSE06": [6.3, 13.7, 11.5, -5.0, -0.7, 3.0], "PBEsol": [6.4, 16.7, 11.5, -7.0, -1.0, 3.0]}, "migration_volume_Å3": {"r²SCAN": 15.0, "HSE06": 14.9, "PBEsol": 15.8}, "slopes_of_the_barrier": {"meV_per_%_of_biaxial_strain": {"(0 0 1)": {"r²SCAN": -49, "HSE06": -61, "PBEsol": -81}}, "meV_per_%_of_strain_under_uniaxial_stress": {"[1 0 0]": {"r²SCAN": 12, "HSE06": 5, "PBEsol": 15}, "[1 1 0]": {"r²SCAN": -70, "HSE06": -68, "PBEsol": -80}, "[0 1 0]": {"r²SCAN": 30, "HSE06": 32, "PBEsol": 17}}}, "classical_rates_with_an_assumed_prefactor_of_1e13_per_s": {"at_400_°C": {"log10_of_hops_per_s": {"r²SCAN": -2.6, "HSE06": -2.5, "PBEsol": -3.6}, "factor_at_1_GPa_of_pressure": {"r²SCAN": 0.2, "HSE06": 0.2, "PBEsol": 0.18}, "range_of_the_methods_in_decades": 1.1}}}, "agreement_of_the_methods": "Each of the defect's volumes and slopes has 3 methods. Of the 9 that aren't close to zero, they agree on every sign, and their range is a median 7% of the largest size.", "series_in_r²SCAN": {"hydrostatic_pressure": {"volume_change_%": [-1.5, 0.0, 1.5], "pressure_GPa": [1.79, 0.0, -1.68], "lowest_form": {"mean_distance_from_Ru_to_its_4_nearest_O_Å": [2.203, 2.205, 2.207]}, "saddle": {"mean_distance_from_Ru_to_its_3_nearest_O_Å": [2.074, 2.074, 2.073]}, "barrier_eV": [2.252, 2.085, 1.925]}, "biaxial_strain_on_(0 0 1)": {"strain_%": [-2.0, -1.0, 0.0, 1.0, 2.0], "stress_GPa": [-5.02, -2.41, 0.0, 2.2, 4.2], "volume_change_per_unit_strain": 0.73, "lowest_form": {"mean_distance_from_Ru_to_its_4_nearest_O_Å": [2.185, 2.195, 2.205, 2.213, 2.219]}, "saddle": {"mean_distance_from_Ru_to_its_3_nearest_O_Å": [2.117, 2.094, 2.074, 2.058, 2.042]}, "barrier_eV": [2.105, 2.117, 2.085, 2.021, 1.924]}, "uniaxial_stress_along_[1 0 0]_unless_another_is_named": {"strain_%": [-1.0, 0.0, 1.0], "stress_GPa": [-0.89, 0.0, 0.87], "volume_change_per_unit_strain": 0.14, "lowest_form": {"direction": ["[1 0 0]", null, "[1 1 0]"], "mean_distance_from_Ru_to_its_4_nearest_O_Å": [2.197, 2.205, 2.203]}, "saddle": {"direction": ["[0 1 0]", null, "[1 1 0]"], "mean_distance_from_Ru_to_its_3_nearest_O_Å": [2.072, 2.074, 2.066]}, "barrier_eV": [2.122, 2.085, 2.043]}}, "run_times": ["r²SCAN relaxation and search for lower states of the perfect supercell, in the DFT code (120 atoms): 177 s on 8 vCPUs (AMD EPYC).", "r²SCAN relaxation and search for lower states, in the DFT code (121 atoms): 526 s on 8 vCPUs (AMD EPYC).", "r²SCAN relaxations and searches for lower states under strain of the perfect supercell, in the DFT code, 5 runs (120 atoms): 315 to 698 s each on 8 vCPUs (AMD EPYC).", "r²SCAN relaxations and searches for lower states under strain, in the DFT code (121 atoms): 3,576 s on 8 vCPUs (AMD EPYC).", "r²SCAN saddle search and search for lower states, in the DFT code (121 atoms): 2,668 s on 8 vCPUs (AMD EPYC).", "r²SCAN saddle searches and searches for lower states under strain, in the DFT code (121 atoms): 6,580 s on 8 vCPUs (Intel Xeon).", "HSE06 relaxation and search for lower states of the perfect supercell, in the DFT code (120 atoms): 48 s on one H200.", "HSE06 relaxation and search for lower states, in the DFT code (121 atoms): 36 s on one H200.", "HSE06 saddle search and search for lower states, in the DFT code (121 atoms): 68 s on one H200.", "PBEsol relaxation and search for lower states of the perfect supercell, in the DFT code (120 atoms): 154 s on 8 vCPUs (AMD EPYC).", "PBEsol relaxation and search for lower states, in the DFT code (121 atoms): 343 s on 8 vCPUs (Intel Xeon).", "PBEsol saddle search and search for lower states, in the DFT code (121 atoms): 392 s on 8 vCPUs (AMD EPYC)."]}